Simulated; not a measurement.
{"formula": "Cu5SeS2", "space_group": "I4/mmm", "property": "electric field gradients and quadrupole couplings", "method": {"name": "r²SCAN+rVV10", "program": "dft", "known_error": "In our tests on 74 crystals, 83 quadrupole couplings of various elements lay typically 10% from the measured ones, and within 25% four times in five, though small ones can be far off."}, "notes": ["The gradients are for atoms at rest. Vzz is the tensor's principal value of largest size. A coupling is the size of eQVzz/h, for the isotope's tabulated quadrupole moment Q (Stone, IAEA, INDC(NDS)-0833, 2021). A site's number counts its element's sites in the structure's order."], "caution": "Some of these results are doubtful; see the notes after them.", "values": {"sites": {"Cu1": {"Vzz_1e21_V_per_m2": 0.07, "asymmetry": 0.0, "Vzz_axis": "along c", "isotope": "63Cu", "quadrupole_coupling_size_MHz": 0.385, "highest_NQR_line_MHz": 0.192}, "Cu2": {"Vzz_1e21_V_per_m2": -4.77, "asymmetry": 0.13, "Vzz_axis": "at right angles to c", "isotope": "63Cu", "quadrupole_coupling_size_MHz": 25.4, "highest_NQR_line_MHz": 12.7}, "Se": {"Vzz_1e21_V_per_m2": -5.2, "asymmetry": 0.0}, "S": {"Vzz_1e21_V_per_m2": null}}}, "structure": {"cell": {"a": 3.752, "c": 17.581}, "sites": [["Cu", "2a", 0, 0, 0], ["Cu", "8g", 0, 0.5, 0.1125], ["Se", "2b", 0, 0, 0.5], ["S", "4e", 0, 0, 0.1824]], "relaxed_in": "r²SCAN+rVV10", "starting_structure": "a calculated one from the Alexandria database"}, "ground_state": {"method": "r²SCAN+rVV10", "program": "dft", "energy_above_hull_meV_per_atom": 139, "magnetic_order": "none"}, "notes_on_the_results": {"notes": ["In 10²¹ V/m², Vzz comes out as −0.23 (asymmetry 0.00) at S. That isn't given as a value, since it changes much with the k-points.", "At Cu1, a coarser mesh of k-points changes the gradient by 21%.", "By Löwdin's projections, Cu1's d orbitals hold 9.82 electrons, and dxy + dx²−y² − (dxz + dyz)/2 − dz² is −0.02, with z along the axis of Vzz; Cu2's d orbitals hold 9.75 electrons, and dxy + dx²−y² − (dxz + dyz)/2 − dz² is +0.06, with z along the axis of Vzz. These counts move charge from anions to cations, so they compare only between sites with like neighbours, and to about 0.03 electron. A positive imbalance makes Vzz more positive, but uneven p orbitals, which aren't counted, often outweigh it.", "At Se, a coarser mesh of k-points may change the gradient by up to a quarter, or by 0.04 × 10²¹ V/m² where it is small."]}, "run_times": {"this_property": ["r²SCAN+rVV10 single point with electric field gradients, 2 runs (8 atoms): 14 s (1,600 k-points) and 24 s (3,456 k-points) on 16 vCPUs (Intel Xeon).", "r²SCAN+rVV10 single point (8 atoms, 800 k-points): 38 s on 4 vCPUs (Intel Xeon).", "Together these used 13 vCPU-minutes."]}}